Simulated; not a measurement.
{"formula": "MnFeAs", "space_group": "P4/nmm", "property": "relaxed structure and formation energy", "method": {"name": "r²SCAN", "program": "dft", "known_error": "On magnetic metals in our tests, it missed measured formation enthalpies by 0.08 eV per atom and volumes by 2% on average. Its competing phases and elements may have used any of our builds. Put on one zero, their energies agreed within 0.13 meV per atom in nine of ten, but about one magnetic run in fifty ended in another state."}, "notes": ["A learned potential took the relaxation's first steps, and DFT finished it. No distortion of lower symmetry was looked for, except any that an order of spins or orbitals brings, so the crystal may be unstable against one.", "The hull is built from a list of measured and predicted phases of these elements, in the same method. Most of those were relaxed by a learned potential and then loosely by DFT, which in a few left the potential's cell as it was.", "In our tests the cohesive energies of 22 transition metals missed by 0.4 eV per atom on average, and a compound carries its elements' errors in proportion.", "The states at the Fermi level are averaged over about 0.1 eV.", "r²SCAN puts the magnetic metals Cr, Fe and Co too low in energy beside many of their compounds, so one that has been made can seem unstable, most of all where that element is among its competing phases. In our tests, the formation energies of CoSb, Co₂P, Zr₂Co, HfCo₂, FeGe, FeSi and Cr₃Si lay about 0.1 to 0.2 eV per atom above measured ones, but those of Pt's alloys with Cr or Fe (CrPt₃, FePt, FePt₃ and Fe₃Pt) lay about as far below.", "A non-collinear magnetic order, of which none was calculated, may be lower.", "In square sheets of Fe in tetrahedra, r²SCAN gives moments that are too large, and often a gap. Real crystals with such sheets are mostly metals, with smaller moments or, as in FeSe and LiFeAs, no magnetic order.", "r²SCAN can give a metal moments that are too large, or that the real one lacks, and can choose the wrong order.", "r²SCAN's large moments on Mn made several metals' volumes over 5% too large in our tests."], "caution": "Some of these results are doubtful; see the notes after them.", "values": {"formation_energy_eV_per_atom": -0.293, "energy_above_hull_meV_per_atom": 4, "cohesive_energy_eV_per_atom": 3.88, "band_gap_eV": 0.0, "states_at_fermi_level_per_eV_per_atom": 0.34, "unenhanced_sommerfeld_coefficient_mJ_per_K2_per_mol_of_atoms": 0.8, "density_g_per_cm3": 7.03, "volume_Å3_per_atom": 14.63, "magnetic_order": "ferrimagnetic", "kind_of_order_is_decided_in_this_method": false, "net_moment_μB_per_formula_unit": 2.79, "dimensions_of_bonding": 3, "is_polar": false, "nearest_neighbours_Å": {"Mn–As": 2.5, "Fe–As": 2.52}, "neighbours": {"Mn": "5 As (1 at 2.50 and 4 at 2.66 Å) and 4 Fe at 2.88 Å", "Fe": "4 As at 2.52 Å, 4 Fe at 2.61 Å and 4 Mn at 2.88 Å [FeAs₄ tetrahedron, angles 94 to 118°]", "As": "5 Mn (1 at 2.50 and 4 at 2.66 Å) and 4 Fe at 2.52 Å"}, "shortest_distances_of_other_pairs_Å": {"Mn–Mn": 3.3}, "lowest_mixture_of_other_formulas": [{"formula": "MnAs", "space_group": "P6_3/mmc", "share_of_atoms": 0.667, "formation_energy_eV_per_atom": -0.446, "structure_is_from": "the Materials Project"}, {"formula": "Fe", "share_of_atoms": 0.333}], "energy_above_that_mixture_meV_per_atom": 4}, "measured": ["Measured: volume 14.00 Å³/atom (diffraction)."], "structure": {"origin_choice": 2, "cell": {"a": 3.693, "c": 6.435}, "sites": [["Mn", "2c", 0.25, 0.25, 0.3435], ["Fe", "2a", 0.75, 0.25, 0], ["As", "2c", 0.25, 0.25, 0.7325]], "relaxed_in": "r²SCAN", "before_relaxation": {"source": "a calculated one from the Materials Project", "space_group": "P4/nmm", "origin_choice": 2, "cell": {"a": 3.715, "c": 5.92}, "sites": [["Mn", "2c", 0.25, 0.25, 0.3221], ["Fe", "2a", 0.75, 0.25, 0], ["As", "2c", 0.25, 0.25, 0.7487]]}}, "notes_on_the_results": {"notes": ["Through its 5 As, Mn shares edges with 8 Mn and 4 Fe, and corners with 4 Mn (Mn–As–Mn 159°) and 12 Fe. Through its 4 As, Fe shares edges with 4 Mn and 4 Fe, and corners with 12 Mn and 4 Fe (Fe–As–Fe 94°).", "The formation energy is relative to antiferromagnetic δ-Mn (lower in r²SCAN than its usual form), ferromagnetic bcc Fe and black As (not its usual form).", "Another structure of this formula, a measured one (COD 1526829) in space group P-62m, lies 90 meV per atom above the crystal.", "Not all of this formula's structures in our list were calculated, and another may lie nearer to the crystal in energy than the one that is 90 meV per atom higher.", "The magnetic order is undecided, since the lowest states are too close to rank with confidence.", "In its magnetic order, a distortion shifts atoms by up to 0.02 Å, which is averaged out in the structure that is given."]}, "run_times": {"relaxation_and_ground_state": ["r²SCAN single point, 18 runs (spin-polarised): from 6 s (6 atoms, 512 k-points, light settings) to 23 s (6 atoms, 980 k-points) on 4 vCPUs, summing to 4.2 min.", "r²SCAN single point, 7 runs (12 atoms, spin-polarised): from 7 s to 13 s (both of those: 256 k-points, light settings) on 16 vCPUs (AMD EPYC), summing to 68 s.", "r²SCAN relaxation, with its SCF unconverged (6 atoms, 490 k-points, spin-polarised, 10 steps): 2.5 min on 16 vCPUs (AMD EPYC).", "r²SCAN relaxation (6 atoms, 490 k-points, spin-polarised, 11 steps): 8.2 min on 16 vCPUs (Intel Xeon).", "r²SCAN relaxation, 3 runs (6 atoms, 392 k-points, spin-polarised): from 16 s (5 steps) to 23 s (6 steps) on 4 vCPUs (AMD EPYC), summing to 55 s.", "r²SCAN relaxation, 5 runs (spin-polarised): from 10 s (12 atoms, 256 k-points, 6 steps) to 31 s (12 atoms, 200 k-points, 7 steps) on 16 vCPUs (AMD EPYC), summing to 79 s.", "r²SCAN single point with band energies (6 atoms, 1,024 k-points, bands at 234 k-points, spin-polarised): 19 s on 16 vCPUs (AMD EPYC).", "Together these used 3.9 vCPU-hours."]}}